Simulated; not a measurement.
{"formula": "Ba2La2MgTi3O12", "space_group": "P-3", "property": "relaxed structure and formation energy", "method": {"name": "r²SCAN", "program": "dft", "known_error": "On oxides and halides in our tests, it missed measured formation enthalpies by 0.07 eV per atom and volumes by 1% on average. Its competing phases and elements may have used any of our builds. Put on one zero, their energies agreed within 0.13 meV per atom in nine of ten, but about one magnetic run in fifty ended in another state."}, "notes": ["The hull is built from a list of measured and predicted phases of these elements, in the same method. Most of those were relaxed by a learned potential and then loosely by DFT, which in a few left the potential's cell as it was.", "In our tests the cohesive energies of 22 transition metals missed by 0.4 eV per atom on average, and a compound carries its elements' errors in proportion.", "A label such as Ba1 counts that element's sites, in the structure's order.", "The gap in r²SCAN is typically 20 to 30% too narrow, by our tests."], "values": {"formation_energy_eV_per_atom": -3.479, "energy_above_hull_meV_per_atom": 9, "cohesive_energy_eV_per_atom": 6.57, "band_gap_eV": 2.43, "gap_is_direct": true, "least_direct_gap_eV": 2.43, "density_g_per_cm3": 6.08, "volume_Å3_per_atom": 12.46, "magnetic_order": "none", "dimensions_of_bonding": 3, "is_polar": false, "nearest_neighbours_Å": {"Ti–O": 1.91, "Mg–O": 2.06, "La–O": 2.41, "Ba–O": 2.72}, "neighbours": {"Ba1, Ba2 and Ba3": "12 O at 2.72 to 2.90 Å [BaO₁₂ cuboctahedron]", "La1 and La2": "9 O (3 at 2.41 to 2.43 and 6 at 2.72 to 2.82 Å) [3 more O at 3.20 to 3.22 Å]", "La3": "9 O (3 at 2.47, 3 at 2.74 and 3 at 2.77 Å) [3 more O at 3.16 Å]", "Mg1 and Mg2": "6 O at 2.06 to 2.07 Å [MgO₆ octahedron, angles 85 to 94°]", "Ti1, Ti2, Ti3 and Ti4": "6 O at 1.91 to 2.04 Å [TiO₆ octahedron, angles 84 to 95°]", "Ti5": "6 O at 1.96 Å [TiO₆ octahedron]", "O1 and O6": "2 Ti at 1.99 to 2.00 Å (179 to 180° apart) and 4 Ba at 2.79 to 2.84 Å", "O2 and O4": "1 Ti at 1.96 Å, 1 Mg at 2.06 Å and 3 La (1 at 2.41 to 2.43 and 2 at 2.77 to 2.82 Å)", "O3": "1 Ti at 1.91 Å, 1 Mg at 2.07 Å, 2 La at 2.47 and 2.72 Å and 1 Ba at 2.89 Å", "O5": "2 Ti at 1.97 and 2.04 Å (175° apart), 3 Ba (1 at 2.72, 1 at 2.87 and 1 at 2.90 Å) and 1 La at 2.74 Å"}, "shortest_distances_of_other_pairs_Å": {"La–Ti": 3.31, "La–Mg": 3.35, "Ba–Mg": 3.4, "Ba–Ti": 3.44, "Mg–Ti": 3.92, "La–La": 3.94, "Ba–La": 3.96, "Ba–Ba": 3.98, "Ti–Ti": 3.99}, "lowest_mixture_of_other_formulas": [{"formula": "BaTiO3", "space_group": "R3m", "share_of_atoms": 0.5, "formation_energy_eV_per_atom": -3.408, "structure_is_from": "the Materials Project"}, {"formula": "La2MgTiO6", "space_group": "P2_1/c", "share_of_atoms": 0.5, "formation_energy_eV_per_atom": -3.567, "structure_is_from": "the Materials Project"}], "energy_above_that_mixture_meV_per_atom": 9}, "structure": {"cell": {"a": 5.627, "c": 27.26}, "sites": [["Ba", "2c", 0, 0, 0.3728], ["Ba", "2d", "1/3", "2/3", 0.2885], ["Ba", "2d", "1/3", "2/3", 0.5423], ["La", "2c", 0, 0, 0.1228], ["La", "2d", "1/3", "2/3", 0.0408], ["La", "2d", "1/3", "2/3", 0.7948], ["Mg", "1a", 0, 0, 0], ["Mg", "2d", "1/3", "2/3", 0.1638], ["Ti", "1b", 0, 0, 0.5], ["Ti", "2c", 0, 0, 0.2444], ["Ti", "2d", "1/3", "2/3", 0.4152], ["Ti", "2d", "1/3", "2/3", 0.6696], ["Ti", "2d", "1/3", "2/3", 0.9179], ["O", "6g", 0.001, 0.4963, 0.3729], ["O", "6g", 0.0116, 0.4368, 0.8774], ["O", "6g", 0.0955, 0.314, 0.2043], ["O", "6g", 0.1009, 0.7564, 0.9585], ["O", "6g", 0.1551, 0.3421, 0.7126], ["O", "6g", 0.1651, 0.8321, 0.4576]], "relaxed_in": "r²SCAN", "before_relaxation": {"source": "a calculated one from the Materials Project", "space_group": "P-1", "cell": {"a": 5.661, "b": 5.665, "c": 27.589, "alpha": 89.89, "beta": 89.95, "gamma": 60.14}, "sites": [["Ba", "2i", 0.0001, 0.9994, 0.6269], ["Ba", "2i", 0.3334, 0.3338, 0.289], ["Ba", "2i", 0.3338, 0.3333, 0.5424], ["La", "2i", 0.0048, 0.0018, 0.8761], ["La", "2i", 0.3301, 0.3356, 0.7943], ["La", "2i", 0.3329, 0.333, 0.0412], ["Mg", "1a", 0, 0, 0], ["Mg", "2i", 0.3355, 0.3345, 0.1636], ["Ti", "1b", 0, 0, 0.5], ["Ti", "2i", 0.0074, 0.9988, 0.7563], ["Ti", "2i", 0.3313, 0.3313, 0.6702], ["Ti", "2i", 0.3318, 0.3345, 0.4151], ["Ti", "2i", 0.336, 0.3332, 0.9181], ["O", "2i", 0.003, 0.4985, 0.3731], ["O", "2i", 0.0285, 0.5471, 0.1128], ["O", "2i", 0.0965, 0.2009, 0.1994], ["O", "2i", 0.1581, 0.176, 0.7101], ["O", "2i", 0.1624, 0.1683, 0.4574], ["O", "2i", 0.1669, 0.6667, 0.4576], ["O", "2i", 0.1698, 0.6585, 0.9581], ["O", "2i", 0.17, 0.6853, 0.2035], ["O", "2i", 0.1708, 0.6568, 0.7138], ["O", "2i", 0.2565, 0.1281, 0.9678], ["O", "2i", 0.3023, 0.7823, 0.0527], ["O", "2i", 0.3342, 0.888, 0.7915], ["O", "2i", 0.3352, 0.8356, 0.5421], ["O", "2i", 0.3531, 0.8307, 0.2836], ["O", "2i", 0.4088, 0.5363, 0.8674], ["O", "2i", 0.4976, 0.0001, 0.3726], ["O", "2i", 0.4986, 0.5009, 0.6274], ["O", "2i", 0.4995, 0.992, 0.1224]]}}, "notes_on_the_results": {"notes": ["DFT reaches this structure both by itself and after a learned potential has taken the relaxation's first steps. No distortion of lower symmetry was looked for, except any that an order of spins or orbitals brings, so the crystal may be unstable against one.", "The crystal's relaxation began in space group P-1 with 60 atoms in the primitive cell, and ended within 0.03 Å of the higher symmetry of space group P-3.", "Through its 12 O, Ba1 shares faces with 6 Ba and 8 Ti, and corners with 9 Ba and 3 La. Through its 12 O, Ba2 shares faces with 3 Ba, 3 La, 1 Mg and 7 Ti, and corners with 9 Ba and 3 La. Through its 12 O, Ba3 shares faces with 6 Ba and 8 Ti, and corners with 12 Ba. Through its 9 O, La1 shares faces with 1 Mg and 1 Ti, edges with 6 La, 3 Mg and 3 Ti, and corners with 3 Ba and 3 La. Through its 9 O, La2 shares faces with 1 Mg and 1 Ti, edges with 6 La, 3 Mg and 3 Ti, and corners with 6 La. Through its 9 O, La3 shares faces with 3 Ba and 2 Ti, edges with 3 La, 3 Mg and 3 Ti, and corners with 3 Ba and 3 La. Through its 6 O, Mg1 shares faces with 2 La, edges with 6 La, and corners with 6 Ti. Through its 6 O, Mg2 shares faces with 1 Ba and 1 La, edges with 6 La, and corners with 6 Ti. Through its 6 O, each Ti shares faces with 0 to 8 Ba and 0 to 2 La, edges with 0 to 6 La, and corners with 0 to 6 Mg and 0 to 6 Ti (Ti–O–Ti 175 to 180°).", "The formation energy is relative to bcc Ba, double hcp La, hcp Mg, ω-Ti (lower in r²SCAN than its usual form) and O₂ molecules.", "Another structure of this formula, one from the Materials Project in space group P-1, is level with the crystal, and has nearly the same volume.", "No moments survive from a start with parallel spins.", "The band gap is direct, at Γ."]}, "run_times": {"relaxation_and_ground_state": ["The learned potential PET-MAD, first guess at the structure, which DFT may not use (60 atoms): 23 s on 4 vCPUs (AMD EPYC).", "r²SCAN single point, 2 runs (60 atoms, 16 k-points, spin-polarised): 23 to 54 s each on 16 vCPUs.", "r²SCAN relaxation, 3 runs (60 atoms): from 31 s (70 k-points, 2 steps) to 91 s (16 k-points, 7 steps) on 16 vCPUs, summing to 3.3 min.", "r²SCAN single point with band energies, 2 runs (60 atoms, 16 k-points): 18 s (bands at 15 k-points) and 36 s (bands at 74 k-points) on 16 vCPUs (AMD EPYC).", "Together these used 90 vCPU-minutes."]}}